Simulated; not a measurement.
{"material": "amorphous Al₀.₈Mg₀.₂O₁.₄ on monolayer MoSe₂", "family": "amorphous insulators on monolayer channels", "design": {"channel": "MoSe2", "host": "Al", "guest": "Mg", "share": 0.2, "nitrogen": 0}, "what": "one cell of amorphous Al₀.₈Mg₀.₂O₁.₄", "formula": "Al40Mg10O70", "method": "Quenched from the melt with the learned potential PET-MAD, which also gave the vibrations, and relaxed with its cell in r²SCAN (our DFT code). The gap with vibrations is from one snapshot, so its difference from the gap at rest is noisy. A gap is at Γ. It passes over one filled level for every 20 anions, and up to as many empty ones that are spread over fewer than ten atoms. Our DFT code is version 0.2.0, and VASP is version 6.6.1, in our patched build r10. PET-MAD gives forces in two ways, as the gradient of its energy and by a quicker direct prediction, which needn't agree with it. This cell was quenched with the gradient, and the glasses in the method's own check against measurements with the direct forces. The optical permittivity is from r²SCAN in VASP.", "check_against_measurements": {"summary": "This method failed its check, against 20 barriers for holes by photoemission on MoS₂ and WS₂ of one or more layers. A change of insulator was 1.31 eV off (root mean square), where 0.5 was allowed and predicting no change gives 1.28. The values were 1.0 eV off, and the worst, one each of TiO₂ and ZnO, 2.5 eV. Three changes of channel on silica were 0.95 eV off, against 0.57. Six conduction edges by internal photoemission were from 0.4 eV too low to 1.4 eV too high. These figures are from before hydrogen was tethered to the anions in the melt. The channel's gap, which the barrier for electrons subtracts, is unchecked, as are the density, the permittivity and the bonds.", "properties": {}}, "caveats": ["By our own rule, a cell is partly crystallised if its cations' strongest Bragg peak is over half a perfect crystal's. Glassy ones have 0.15 to 0.4 of it, and some lie between.", "The hybrid's gaps of these glasses can miss those of real films by about 2 eV either way. Silica's is 9.9 eV against a measured 8.9 (Afanas'ev and Stesmans, 2000)."], "quench_ps": 14.4, "partly_crystallised": false, "density_g_cm3": 2.832, "optical_permittivity_zz": 2.637, "gap_ev": {"r2scan": 4.117, "hse06": 5.198, "dielectric_dependent_pbe0": 7.226, "dielectric_dependent_pbe0_with_vibrations": 7.044}, "cations": {"Al": {"anions_around": 4.25, "median_bond_angstrom": 1.789}, "Mg": {"anions_around": 4.7, "median_bond_angstrom": 2.029}}, "largest_force_left_ev_angstrom": 0.025, "structure_from_learned_potential": {"lattice_angstrom": [[11.261, 0.0, 0.0], [0.0, 11.261, 0.0], [0.0, 0.0, 11.261]], "sites_fractional": [["O", 0.6719, 0.1141, 0.9418], ["Al", 0.3616, 0.7743, 0.4734], ["O", 0.1241, 0.183, 0.9969], ["O", 0.183, 0.6105, 0.9871], ["Al", 0.8534, 0.4761, 0.096], ["O", 0.7285, 0.4689, 0.8168], ["Al", 0.2097, 0.2894, 0.0728], ["Mg", 0.4871, 0.7587, 0.9347], ["O", 0.7945, 0.3443, 0.1636], ["Al", 0.0487, 0.3595, 0.4785], ["O", 0.5566, 0.4785, 0.2173], ["O", 0.6446, 0.8693, 0.6806], ["O", 0.3774, 0.4392, 0.4108], ["Mg", 0.4411, 0.0529, 0.4768], ["O", 0.3868, 0.1988, 0.4116], ["O", 0.9492, 0.443, 0.9712], ["O", 0.8796, 0.7289, 0.0122], ["O", 0.5634, 0.7148, 0.0932], ["Al", 0.8604, 0.8721, 0.9615], ["Al", 0.6661, 0.5518, 0.6898], ["O", 0.0094, 0.1812, 0.2184], ["O", 0.8572, 0.1005, 0.3694], ["O", 0.683, 0.9956, 0.1831], ["O", 0.4403, 0.9017, 0.822], ["O", 0.8732, 0.303, 0.7591], ["Al", 0.0574, 0.4737, 0.2622], ["Al", 0.3177, 0.5371, 0.9112], ["Mg", 0.2584, 0.8345, 0.8515], ["Al", 0.9283, 0.8259, 0.4738], ["Al", 0.1012, 0.4785, 0.0041], ["O", 0.4741, 0.0023, 0.0363], ["Al", 0.4044, 0.0342, 0.9018], ["O", 0.2245, 0.8354, 0.4275], ["Al", 0.1339, 0.8951, 0.3106], ["Al", 0.7274, 0.1554, 0.4483], ["O", 0.9751, 0.8655, 0.3295], ["O", 0.1704, 0.4047, 0.5655], ["Al", 0.7334, 0.7729, 0.7644], ["O", 0.5896, 0.8177, 0.3453], ["Al", 0.7839, 0.4422, 0.4545], ["O", 0.6129, 0.3602, 0.9962], ["O", 0.3338, 0.6002, 0.1781], ["O", 0.3123, 0.483, 0.7601], ["Al", 0.9815, 0.0798, 0.4716], ["O", 0.9237, 0.4701, 0.5278], ["Al", 0.2369, 0.705, 0.1044], ["O", 0.4315, 0.0144, 0.2776], ["Al", 0.99, 0.2162, 0.7057], ["O", 0.8678, 0.8634, 0.802], ["Al", 0.7236, 0.7208, 0.0712], ["Al", 0.4853, 0.5848, 0.1333], ["O", 0.7019, 0.425, 0.5913], ["O", 0.4149, 0.6608, 0.3868], ["O", 1.0, 0.7138, 0.5512], ["O", 0.3501, 0.2846, 0.6313], ["Al", 0.2995, 0.3183, 0.4706], ["Al", 0.2325, 0.366, 0.699], ["O", 0.3594, 0.6803, 0.8349], ["O", 0.5521, 0.2259, 0.201], ["O", 0.3059, 0.6985, 0.5994], ["O", 0.7859, 0.7552, 0.2153], ["O", 0.1341, 0.2609, 0.7637], ["Al", 0.5786, 0.9619, 0.2899], ["Mg", 0.1554, 0.7716, 0.5871], ["O", 0.7855, 0.6549, 0.6662], ["O", 0.5958, 0.2811, 0.7564], ["O", 0.7526, 0.2996, 0.3852], ["Mg", 0.5254, 0.5318, 0.4414], ["Mg", 0.3382, 0.9527, 0.1377], ["O", 0.4362, 0.1844, 0.8682], ["Al", 0.1465, 0.1301, 0.8553], ["Al", 0.1536, 0.1539, 0.2907], ["Al", 0.627, 0.514, 0.9352], ["O", 0.9858, 0.536, 0.7545], ["O", 0.9962, 0.2174, 0.5505], ["O", 0.2519, 0.0212, 0.8767], ["O", 0.6189, 0.0429, 0.4247], ["Mg", 0.9622, 0.7323, 0.1731], ["O", 0.1658, 0.2799, 0.3885], ["O", 0.6309, 0.6671, 0.8398], ["Al", 0.9315, 0.5951, 0.6242], ["Al", 0.5014, 0.9276, 0.6844], ["O", 0.7015, 0.5677, 0.399], ["Al", 0.9914, 0.9275, 0.7231], ["Al", 0.6336, 0.0007, 0.0351], ["O", 0.1238, 0.8507, 0.7375], ["O", 0.1561, 0.5464, 0.3492], ["O", 0.2371, 0.397, 0.9574], ["Mg", 0.641, 0.8796, 0.5064], ["O", 0.2841, 0.2126, 0.1865], ["O", 0.1131, 0.0451, 0.4015], ["O", 0.7816, 0.7982, 0.4587], ["O", 0.9629, 0.3769, 0.3415], ["O", 0.9542, 0.9545, 0.568], ["O", 0.9542, 0.5579, 0.1817], ["O", 0.751, 0.1694, 0.5971], ["O", 0.4553, 0.8832, 0.538], ["Al", 0.461, 0.2136, 0.7114], ["Al", 0.4216, 0.179, 0.2609], ["Al", 0.7313, 0.2959, 0.6798], ["Al", 0.384, 0.61, 0.6951], ["O", 0.7292, 0.5575, 0.0483], ["O", 0.4668, 0.536, 0.9778], ["O", 0.4781, 0.0764, 0.6484], ["O", 0.0145, 0.0758, 0.7783], ["O", 0.7001, 0.8652, 0.9768], ["O", 0.9203, 0.9619, 0.0712], ["O", 0.1803, 0.0059, 0.1995], ["Al", 0.6268, 0.3519, 0.1581], ["Al", 0.5877, 0.2347, 0.9096], ["O", 0.5223, 0.5751, 0.6301], ["O", 0.3162, 0.8146, 0.0287], ["Al", 0.7104, 0.7165, 0.3451], ["Al", 0.3078, 0.5575, 0.334], ["Al", 0.8871, 0.4466, 0.8269], ["Al", 0.8798, 0.2584, 0.2763], ["Mg", 0.048, 0.0665, 0.0964], ["Mg", 0.8435, 0.951, 0.235], ["O", 0.1201, 0.4004, 0.1403], ["O", 0.1338, 0.7713, 0.1961]]}, "structure_after_r2scan": {"lattice_angstrom": [[10.961, 0.067, -0.195], [0.067, 11.271, 0.085], [-0.195, 0.085, 11.597]], "sites_fractional": [["O", 0.6783, 0.1148, 0.9532], ["Al", 0.3564, 0.772, 0.4794], ["O", 0.1297, 0.1856, 0.9904], ["O", 0.1789, 0.6159, 0.9948], ["Al", 0.8548, 0.4705, 0.088], ["O", 0.728, 0.4668, 0.8177], ["Al", 0.2168, 0.2894, 0.0683], ["Mg", 0.4939, 0.76, 0.9314], ["O", 0.7933, 0.3448, 0.1613], ["Al", 0.0456, 0.3606, 0.4752], ["O", 0.5584, 0.4747, 0.203], ["O", 0.6487, 0.8672, 0.6756], ["O", 0.3821, 0.4374, 0.4082], ["Mg", 0.4398, 0.0492, 0.4742], ["O", 0.3894, 0.1984, 0.4091], ["O", 0.9489, 0.4368, 0.9675], ["O", 0.8832, 0.737, 0.0254], ["O", 0.5622, 0.7159, 0.0904], ["Al", 0.8573, 0.8758, 0.9655], ["Al", 0.6666, 0.5482, 0.6934], ["O", 0.9957, 0.1738, 0.2172], ["O", 0.8583, 0.1073, 0.3745], ["O", 0.6913, 0.9944, 0.1891], ["O", 0.4474, 0.9032, 0.8203], ["O", 0.8765, 0.303, 0.7535], ["Al", 0.067, 0.4619, 0.2598], ["Al", 0.3086, 0.5405, 0.913], ["Mg", 0.2505, 0.8347, 0.858], ["Al", 0.9278, 0.8247, 0.4696], ["Al", 0.0947, 0.4866, 0.0248], ["O", 0.4734, 0.0049, 0.0364], ["Al", 0.4069, 0.0303, 0.9001], ["O", 0.2177, 0.8377, 0.4333], ["Al", 0.1334, 0.8972, 0.3112], ["Al", 0.7257, 0.1572, 0.4489], ["O", 0.9701, 0.872, 0.3295], ["O", 0.1723, 0.4055, 0.5587], ["Al", 0.7358, 0.768, 0.7616], ["O", 0.5859, 0.8181, 0.3425], ["Al", 0.7723, 0.4412, 0.4586], ["O", 0.6098, 0.3584, 0.9901], ["O", 0.3381, 0.6075, 0.1811], ["O", 0.3059, 0.4846, 0.7649], ["Al", 0.9865, 0.0796, 0.4746], ["O", 0.9197, 0.4679, 0.5245], ["Al", 0.2352, 0.7117, 0.107], ["O", 0.433, 0.0163, 0.2746], ["Al", 0.9933, 0.2179, 0.6982], ["O", 0.8652, 0.8633, 0.8084], ["Al", 0.7258, 0.7177, 0.0776], ["Al", 0.4863, 0.5855, 0.1262], ["O", 0.6952, 0.423, 0.5938], ["O", 0.4127, 0.6604, 0.3985], ["O", 0.0013, 0.7102, 0.549], ["O", 0.3569, 0.2906, 0.6262], ["Al", 0.3019, 0.3192, 0.4675], ["Al", 0.2352, 0.3688, 0.6924], ["O", 0.3505, 0.6841, 0.838], ["O", 0.5549, 0.2233, 0.1999], ["O", 0.3034, 0.7014, 0.6044], ["O", 0.7858, 0.716, 0.223], ["O", 0.1417, 0.2594, 0.7574], ["Al", 0.5842, 0.9627, 0.2911], ["Mg", 0.1521, 0.7817, 0.5932], ["O", 0.7862, 0.6507, 0.6676], ["O", 0.6017, 0.2719, 0.7569], ["O", 0.7477, 0.3024, 0.3863], ["Mg", 0.5179, 0.5324, 0.4696], ["Mg", 0.3364, 0.9581, 0.1353], ["O", 0.4376, 0.1789, 0.8599], ["Al", 0.1472, 0.1324, 0.8532], ["Al", 0.1513, 0.1554, 0.2896], ["Al", 0.6259, 0.5143, 0.9316], ["O", 0.99, 0.5283, 0.7481], ["O", 0.0007, 0.2176, 0.5482], ["O", 0.2499, 0.018, 0.8768], ["O", 0.6212, 0.0402, 0.4248], ["Mg", 0.9621, 0.726, 0.183], ["O", 0.1635, 0.2829, 0.3836], ["O", 0.6329, 0.6702, 0.8388], ["Al", 0.9334, 0.5912, 0.6204], ["Al", 0.5021, 0.9259, 0.6828], ["O", 0.6851, 0.5655, 0.4095], ["Al", 0.9834, 0.9303, 0.7242], ["Al", 0.6367, 0.0023, 0.0438], ["O", 0.1184, 0.8511, 0.7398], ["O", 0.1587, 0.5477, 0.3416], ["O", 0.2357, 0.4055, 0.9663], ["Mg", 0.6392, 0.8728, 0.5049], ["O", 0.2841, 0.2097, 0.1862], ["O", 0.1164, 0.0488, 0.4009], ["O", 0.7798, 0.7874, 0.4591], ["O", 0.9605, 0.3809, 0.3378], ["O", 0.9555, 0.952, 0.5663], ["O", 0.9772, 0.548, 0.1564], ["O", 0.7522, 0.1699, 0.5938], ["O", 0.4542, 0.8808, 0.5389], ["Al", 0.4631, 0.2079, 0.7084], ["Al", 0.4246, 0.1791, 0.2629], ["Al", 0.7315, 0.2917, 0.6771], ["Al", 0.3773, 0.6131, 0.7053], ["O", 0.7317, 0.5581, 0.04], ["O", 0.465, 0.5408, 0.9747], ["O", 0.4747, 0.0737, 0.643], ["O", 0.0124, 0.0785, 0.7729], ["O", 0.6958, 0.8668, 0.9864], ["O", 0.9198, 0.9742, 0.0638], ["O", 0.1761, 0.0089, 0.2031], ["Al", 0.6234, 0.3488, 0.1488], ["Al", 0.5916, 0.2322, 0.907], ["O", 0.5159, 0.5725, 0.6426], ["O", 0.3091, 0.8214, 0.0296], ["Al", 0.7032, 0.7092, 0.3465], ["Al", 0.3139, 0.5594, 0.3303], ["Al", 0.8921, 0.443, 0.8243], ["Al", 0.8735, 0.2634, 0.2791], ["Mg", 0.0508, 0.0759, 0.0893], ["Mg", 0.8668, 0.9931, 0.2305], ["O", 0.1255, 0.3863, 0.1445], ["O", 0.1357, 0.7756, 0.202]]}, "run_times": ["r²SCAN and HSE06 on the channel in our DFT code, 2 runs (3 to 12 atoms): 10 to 58 s each on 16 vCPUs (AMD EPYC).", "melt and quench of the film with PET-MAD, 16 runs (156 atoms): 2,537 to 3,203 s each on 4 vCPUs (AMD EPYC).", "relaxation of the sheet on the film with PET-MAD and D3, 16 runs (192 atoms): 415 to 857 s each on 4 vCPUs (AMD EPYC).", "r²SCAN+rVV10 relaxation of the stack in our DFT code, 16 runs (192 atoms): 64 to 201 s each on 16 vCPUs (AMD EPYC, Intel Xeon).", "melt, quench and vibrations of the glass with PET-MAD, on its energy's gradient, 6 runs (120 atoms): 5,809 to 6,019 s each on 4 vCPUs (AMD EPYC).", "r²SCAN relaxation of the glass in our DFT code, 6 runs (120 atoms): 62 to 354 s each on 16 vCPUs (AMD EPYC, Intel Xeon).", "levels of the glass in our DFT code, once with HSE06 and twice with dielectric-dependent PBE0, 6 runs (120 atoms): 157 to 385 s each on 16 vCPUs (AMD EPYC, Intel Xeon)."]}